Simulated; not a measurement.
{"formula": "Cs5HI4", "space_group": "I4", "property": "effective masses", "method": {"name": "r²SCAN+rVV10 without spin–orbit coupling or phonons, as the bare bands' conductivity masses, averaged over each edge's carriers at 300 K", "program": "The DFT code and BoltzTraP2 26.3.1", "known_error": "We have no test on bands as narrow as its holes', whose masses depend strongly on the functional, and whose real carriers often hop as small polarons, while in our tests the electrons' masses of 12 semiconductors were 8% off HSE06's."}, "notes": ["A carrier's mass is the harmonic mean over directions.", "The distance to the next band is the least at one k-point, among the states within 0.1 eV of the edge.", "Values are capped at 50 mₑ. A heavier mass is only rough, and the interpolation's noise can make it far too light.", "Coordinates of k are in the reciprocal axes of the conventional cell.", "The remaining notes are on the crystal's structure and ground state.", "The gap in r²SCAN+rVV10 is typically 20 to 30% too narrow, by our tests."], "caution": "Some of these results are doubtful; see the notes after them.", "structure": {"cell": {"a": 11.706, "c": 7.583}, "sites": [["Cs", "2a", 0, 0, 0], ["Cs", "8c", 0.0926, 0.2688, 0.4514], ["H", "2a", 0, 0, 0.4171], ["I", "8c", 0.087, 0.3046, 0.9499]], "relaxed_in": "r²SCAN+rVV10", "starting_structure": "a calculated one from the Alexandria database"}, "values": {"electron_mass_mₑ": 0.84, "electron_masses_by_direction_mₑ": {"in the ab plane": 0.98, "along c": 0.65}, "electron_density_of_states_mass_mₑ": 1.6, "effective_density_of_conduction_states_at_300_K_per_cm3": 5e+19, "conduction_bottom_at": "zone-boundary point k = (0.5, 0.5, 0)", "distance_to_the_next_conduction_band_eV": 0.16, "hole_mass_mₑ": 7.6, "hole_masses_by_direction_mₑ": {"in the ab plane": "over 50", "along c": 2.6}, "hole_density_of_states_mass_mₑ": 9.8, "effective_density_of_valence_states_at_300_K_per_cm3": 7.7e+20, "valence_top_at": "zone-boundary point k = (0.5, 0.5, 0.5)", "distance_to_the_next_valence_band_eV": 1.2}, "ground_state": {"method": "r²SCAN+rVV10", "program": "dft", "energy_above_hull_meV_per_atom": 63, "magnetic_order": "none"}, "notes_on_the_results": {"notes": ["Holes, whose edge lies at the zone-boundary point k = (0.5, 0.5, 0.5): 110 mₑ in the ab plane and 2.65 along c, with a harmonic mean of 7.59. Their density-of-states mass, with all bands and valleys, is 9.76 mₑ. At the edge's own wavevector, the next band lies 1.47 eV lower. Among the states within 0.1 eV of the edge, that vertical distance falls to about 1.20 eV.", "HSE06 puts the conduction bottom at Γ, so the electrons' masses may differ from these."]}, "run_times": {"this_property": ["r²SCAN+rVV10 single point with band energies (10 atoms, 3×3×3 k-mesh, bands at 18 k-points): 31 s on 4 vCPUs (Intel Xeon).", "r²SCAN+rVV10 single point with band energies, 5 runs (10 atoms, 3×3×3 k-mesh): from 21 s (bands at 172 k-points) to 55 s (bands at 320 k-points) on 16 vCPUs (Intel Xeon), summing to 3.1 min.", "BoltzTraP2, band interpolation and Boltzmann transport (10 atoms, 3 bands, 533 irreducible k-points): 8 s on 4 vCPUs (AMD EPYC).", "Together these used 53 vCPU-minutes."]}}